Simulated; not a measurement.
{"step": "Co(acac)2* + O* → Co(acac)* + CH3C(O)2CHC(CH3)O*", "abbreviations": {"acac": "acetylacetonate, C5H7O2"}, "face": "Co(0001)", "about": "Part of a network of reactions for the thermal atomic layer deposition of Co on itself. The slab was cut from the crystal at rev-vdW-DF2's lattice (a = 2.478, c = 4.003 Å), and is 6.0 Å thick, with its lowest 50% of atoms held. It's a magnet in rev-vdW-DF2, with up to 1.7 μB on an atom, and the learned potentials that proposed its structures take no spin. In rev-vdW-DF2's tests of this slab with Cl, CO and an adatom, a finer k-mesh than the energies' moved an energy of adsorption by up to 0.02 eV (1.2%), a wider cell (where the site was the same) by 0.01 eV (0.7%), and more held layers by 0.02 eV (0.9%), where the percentages are of those energies' mean size. r²SCAN+rVV10 makes the clean slab a stronger magnet than rev-vdW-DF2 does (1.80 μB an atom against 1.67), and can stand apart on it: counted from CH₄ and H₂, it puts a C atom 0.67 eV higher, against at most 0.13 on the pure metals without spin.", "method": "Plane-wave PAW DFT in our DFT code. rev-vdW-DF2 made the structures and vibrations, from starts that learned potentials proposed, and r²SCAN+rVV10, optB88-vdW and RPBE are single points on those structures. optB88-vdW is close kin to rev-vdW-DF2, so their agreement shows little, and RPBE has no dispersion, so it binds large fragments too weakly. A star marks what is adsorbed. Each fragment is alone in its cell on a clean face, where a film that grows is crowded and rough. Energies are electronic, with no zero-point energy unless they say so. The slab is Co100, with its lowest 50 atoms held, in a cell of 1.33 nm² by 22.5 Å, with a dipole correction. Its k-mesh is 2×2 shifted for structures and 2×2 shifted for energies, which are extrapolated from a Gaussian smearing of 0.2 eV. Each energy had a search for lower electronic states. rev-vdW-DF2's also tested for a magnet, and the other methods have spin only where it found one. Wavenumbers are with the slab held still, so by the reduced mass the stretch of a bond to one of its atoms is too low, by up to about half where that atom is much the lighter. Reactants and products are each at their lowest found, and apart, from runs that aren't among those timed here. For a metal complex that any cycle doses, a whole silane, H2, O2, O3 and N2O, that is only among the forms in which it lands from the gas. Atoms count as bonded within 1.22 times the sum of their covalent radii plus 0.1 Å, and hollows of different stacking aren't told apart.", "search": "The learned potential PET-MAD began 64 scans, and refined the lowest, which it also tried at 24 other places. Another learned potential climbed from 32 copies of the lowest tops. DFT tried 2 of the lowest paths, and a lower one may exist. Moves between sites and conformers are taken to be faster than the step. One calculator jumped between all these structures, which is the likely cause of any warning on its trajectory's energy.", "known_errors": ["Against 15 barriers of small molecules on Ru, Rh, Ir and NiAl, derived from measurements (three are those of functionals that match molecular beams, one of them RPBE), the mean absolute error was 0.41 eV (46% of the mean size) in rev-vdW-DF2, 0.50 (55%) in r²SCAN+rVV10, 0.35 (39%) in optB88-vdW and 0.16 (18%) in RPBE. On average rev-vdW-DF2 put the 7 from the gas 0.56 eV (77%) too low, the 5 splittings on the surface 0.29 eV (31%) too low and the 3 recombinations 0.28 eV (22%) too high. In rev-vdW-DF2, 29 differences between them of over 0.2 eV (0.87 on average) were 58% off, and 86% had the right sign. So rev-vdW-DF2 missed our pass mark (0.2 eV and 25%, with differences under 50% off and 85% right in sign). RPBE met it. Trends between faces are barely tested. No measured case had a halogen, a precursor or a large ligand, or was on Mo or a silicide.", "In all 26 whole reactions that were checked against tabulated enthalpies (of metal halides, carbonyls and RuO₄), all four methods put the way from the gaseous precursor to the film too far uphill, by a mean 1.6 to 1.9 eV a molecule (47% to 57% of the mean size). Their spread doesn't show this error, and how it's shared among the steps is unknown.", "A random 162 steps were searched again on PET-MAD alone, about three times as hard and from another seed. In rev-vdW-DF2 its top was over 0.1 eV lower (about 14% of a typical barrier) in 24, and that much higher in 11. Only 10 of the lower ones were converged saddles that lead to the products, and those were at most 0.5 eV lower.", "As a test of the program alone, VASP made r²SCAN+rVV10 single points on the same structures for 1099 steps of smaller fragments without spin. Its barriers differed from our DFT code's by a mean 0.004 eV (0.6% of their mean size), and by at most 0.03."], "outcome": "On the lowest proposed path DFT couldn't converge this step's saddle, so the barrier is only an estimate, which may be too high or too low. The top is no stationary point: DFT relaxed it with its reacting coordinates held where PET-MAD's path was highest, and with springs on any other bond within the adsorbate that was about to part. Its distances from the slab were held too, as a first relaxation slid away from that point or was otherwise unsound. ", "reaction_energy_eV": {"rev-vdW-DF2": 1.01, "r²SCAN+rVV10": 0.31, "optB88-vdW": 1.14, "RPBE": 0.76, "range": "0.83 eV, 103% of their mean size (0.83 eV without RPBE)", "signs": "agree"}, "in_rev-vdW-DF2": {"apart": {"Co(acac)2*": "Co to 2 Co; C to 1 Co (×5); O to 1 Co (×3)", "O*": "O to 3 Co", "Co(acac)*": "Co to 4 Co; C to 1 Co (×2); O to 2 Co; C to 3 Co", "CH3C(O)2CHC(CH3)O*": "C to 1 Co (×3); O to 2 Co (×2); O to 3 Co"}, "at_the_top": {"bonds_to_the_slab_Å": {"Co1–Co(s)": [2.13, 2.25, 2.64, 2.66], "O7–Co(s)": [1.87], "C8–Co(s)": [1.98], "C10–Co(s)": [2.02], "O15–Co(s)": [1.92, 2.2], "C20–Co(s)": [2.06], "C22–Co(s)": [2.03, 2.23, 2.35], "C24–Co(s)": [1.96], "O29–Co(s)": [1.93], "O30–Co(s)": [1.89, 1.97]}, "own_bonds_Å": {"C2–C6": 1.53, "C6–O7": 1.38, "C6–C8": 1.59, "C8–C10": 1.46, "C10–C11": 1.5, "C10–O15": 1.35, "C16–C20": 1.51, "Co1–O21": 1.85, "C20–O21": 1.32, "C20–C22": 1.51, "C22–C24": 1.49, "C24–C25": 1.51, "Co1–O29": 1.98, "C24–O29": 1.38, "C6–O30": 1.48}, "bader_charge_e": -2.25, "bader_charges_e": {"Co1": 0.63, "C2": 0.04, "C6": 0.96, "O7": -1.04, "C8": -0.22, "C10": 0.49, "C11": 0.03, "O15": -1.07, "C16": 0.01, "C20": 0.59, "O21": -1.06, "C22": -0.27, "C24": 0.44, "C25": 0.03, "O29": -1.03, "O30": -0.99}, "work_function_eV": {"clean": 5.22, "with_it": 4.34}, "d_band_centre_of_the_bonded_atoms_when_clean_eV": -1.39, "moment_of_the_cell_μB": {"clean": 165.6, "with_it": 165.71}, "largest_move_of_a_slab_atom_Å": 0.25, "wavenumbers_cm-1": "46 72 94 98 115 126 147 155 164 169 170 187 197 207 213 217 222 227 239 252 264 307 308 317 344 349 358 382 433 442 466 516 530 541 551 569 580 617 634 676 723 737 802 839 884 910 932 954 965 981 983 986 998 1028 1054 1072 1082 1128 1154 1155 1224 1247 1294 1295 1335 1339 1341 1343 1400 1405 1410 1416 1417 1421 1424 1427 2780 2820 2896 2904 2906 2948 2948 2982 2986 3021 3025 3029 3030 3030"}}, "notes": ["Whatever has over nine atoms other than H is in a wider cell than the rest. Each energy is taken against its own cell's clean slab."], "doubts": ["Some of these results are doubtful; see the notes after them."], "notes_on_the_results": {"doubts": ["Co(acac)2* changes the cell's moment by -1.5 μB in rev-vdW-DF2, but by +0.7 in r²SCAN+rVV10, so their magnetic states may differ.", "The top changes the cell's moment by +0.1 μB in rev-vdW-DF2, but by +3.7 in r²SCAN+rVV10, so their magnetic states may differ."]}, "run_times": ["a search for a fragment's poses with the learned potential PET-MAD (129 atoms): 3,472 s on 16 vCPUs (Intel Xeon).", "a search for a step's saddles with the learned potential PET-MAD (130 atoms): 7,893 s on 16 vCPUs (Intel Xeon).", "rev-vdW-DF2 search for a saddle and its ends in our DFT code, with the learned potential PET-MAD choosing the steps, 2 runs (130 atoms): 4,519 to 17,103 s each on 16 vCPUs (AMD EPYC, Intel Xeon).", "rev-vdW-DF2 relaxation of a slab in our DFT code (100 atoms): 225 s on 16 vCPUs (AMD EPYC).", "rev-vdW-DF2 single point on a slab in our DFT code, with a search for lower electronic states, 3 runs (100 to 130 atoms): 259 to 426 s each on 16 vCPUs (AMD EPYC).", "r²SCAN+rVV10 single point on a slab in our DFT code, with a search for lower electronic states, 2 runs (100 to 130 atoms): 455 to 862 s each on 16 vCPUs (AMD EPYC).", "optB88-vdW single point on a slab in our DFT code, with a search for lower electronic states, 2 runs (100 to 130 atoms): 285 to 438 s each on 16 vCPUs (AMD EPYC, Intel Xeon).", "RPBE single point on a slab in our DFT code, with a search for lower electronic states, 2 runs (100 to 130 atoms): 281 to 627 s each on 16 vCPUs (AMD EPYC, Intel Xeon).", "searches for saddles and their ends with a learned potential, and not DFT (130 atoms): 34 s on one shared H100.", "rev-vdW-DF2 relaxation of a held top in our DFT code, with the learned potential PET-MAD choosing the steps, 2 runs (130 atoms): 320 to 1,156 s each on 16 vCPUs (AMD EPYC, Intel Xeon).", "rev-vdW-DF2 force constants of an adsorbate by finite differences in our DFT code, 5 runs (130 atoms): 2,042 to 3,703 s each on 16 vCPUs (AMD EPYC, Intel Xeon)."]}